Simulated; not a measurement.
{"material": "amorphous Ge₂₂Sb₂₀Te₃₃Se₂₅", "family": "infrared chalcogenide glasses", "design": {"base": "Te", "second": "Se", "second_percent": 25, "third": "Sb", "third_percent": 20, "fourth": "Ge", "fourth_percent": 22}, "nominal_atomic_percent": {"Ge": 22.0, "Sb": 20.0, "Se": 25.0, "Te": 33.0}, "method": "A learned potential (a NEP) cooled 6 melts of about 100 atoms (starting temperature 1200 K) at 0.7 K/ps, under 0.3 GPa, and another, PET-MAD, annealed them. r²SCAN+rVV10 then relaxed each glass's atoms and volume at 0 K. The melts were cooled under a load, which was chosen to bring six trial glasses near their measured densities. So fast a quench leaves more disorder than a real glass has, and the composition may really crystallise or unmix. VASP then calculated the cells in r²SCAN+rVV10 at one k-point, without spin. A cell counts as relaxed if no force is over 0.15 eV/Å. A learned potential proposes how the ions follow a strain or a field, and directions in which it slides are pinned. That can leave one cell's modulus a fifth too high. The moduli are Voigt's averages, an upper bound. Neighbours are counted within 0.4 Å of the sum of their covalent radii but not across four-membered rings, and their means are over the atoms. The mean bond length averages each kind of bond's median. The formation energy is from the elements' crystals and molecules, whose runs had their own cutoff and k-meshes, with no correction. The electrons' responses are plain r²SCAN's. The spectrum is of independent electrons on a finer mesh, with the empty bands raised by HSE06's shift. Tauc's line is fitted where α is 100,000 to 400,000 per cm. The index is at 1550 nm, from that spectrum alone. The index leaves out the defects' absorption, below the Tauc gap or under 0.25 eV in r²SCAN. A nearly gapless cell's index can be a fifth from the others'.", "check_against_measurements": {"summary": "Against measurements on chalcogenide films and glasses, this method's mean error, and its root-mean-square error in a change, were: density 3% low and 4% (32 cases, and 1 with no value); Young's modulus 14% low and 20% (32 cases); index 7% high and 11% (18 cases); dielectric constant κ 4% high and 24% (8 cases, and 2 with no value); Tauc gap 22% low and 29% (27 cases). Over amorphous materials of all sorts, they were 1% high and 2% for 50 bond lengths, and 1% high and 13% for 53 coordination numbers. Between like materials the Tauc gap did no better than predicting no change. There were too few cases to judge dielectric constant κ. No formation energy or thermal conductivity was compared.", "properties": {"density": {"bar": "met", "least_change_taken_as_resolved": "10%"}, "Young's modulus": {"bar": "missed, with an error in a change of 20%, against a bar of 13% and 44% for predicting no change", "least_change_taken_as_resolved": "22%"}, "refractive index": {"bar": "missed, with an error in a change of 11%, against a bar of 3.5% and 22% for predicting no change", "least_change_taken_as_resolved": "13%"}, "mean bond length": {"bar": "missed, with an error in a change of 2.7% among films, against a bar of 2% and 22% for predicting no change", "least_change_taken_as_resolved": "4%"}, "mean coordination number": {"bar": "missed, with an error in a change of 13% (15% among films), against a bar of 10% and 69% for predicting no change", "least_change_taken_as_resolved": "17%"}}, "failed": {"Tauc gap, between like materials": "an error in a change of 29%, against a bar of 9% and 24% for predicting no change"}}, "remarks": ["Tauc's line is fitted to the cells' mean r²SCAN spectrum of independent electrons, raised by that much, where α is 100,000 to 400,000 cm⁻¹."], "density_g_per_cm3": {"mean": 5.337, "standard_error": 0.034, "cells": 6}, "youngs_modulus_gpa": {"mean": 21.059, "standard_error": 1.627, "cells": 6}, "refractive_index": {"mean": 3.982, "standard_error": 0.063, "cells": 4}, "static_dielectric_constant": {"mean": 30.837, "standard_error": 2.799, "cells": 2}, "tauc_gap_ev": {"mean": 0.897, "standard_error": 0.035, "cells": 4}, "mean_coordination": {"mean": 2.693, "standard_error": 0.019, "cells": 6}, "mean_bond_length_angstrom": {"mean": 2.688, "standard_error": 0.01, "cells": 6}, "formation_energy_ev_per_atom": {"mean": -0.06, "standard_error": 0.002, "cells": 6}, "reuss_lower_bound_on_youngs_modulus_gpa": 18.779, "neighbours": {"Ge": {"Ge": {"number": 0.167, "median_distance_angstrom": 2.483}, "Sb": {"number": 0.114, "median_distance_angstrom": 2.728}, "Se": {"number": 1.538, "median_distance_angstrom": 2.449}, "Te": {"number": 1.568, "median_distance_angstrom": 2.716}}, "Sb": {"Ge": {"number": 0.125, "median_distance_angstrom": 2.728}, "Sb": {"number": 0.117, "median_distance_angstrom": 2.933}, "Se": {"number": 1.1, "median_distance_angstrom": 2.652}, "Te": {"number": 1.842, "median_distance_angstrom": 2.899}}, "Se": {"Ge": {"number": 1.353, "median_distance_angstrom": 2.449}, "Sb": {"number": 0.88, "median_distance_angstrom": 2.652}}, "Te": {"Ge": {"number": 1.045, "median_distance_angstrom": 2.716}, "Sb": {"number": 1.116, "median_distance_angstrom": 2.899}, "Te": {"number": 0.101, "median_distance_angstrom": 2.84}}}, "spectrum": {"note": "Near and below the gap it includes the defect states that so fast a quench leaves.", "photon_energy_ev": [0.4, 0.9, 1.4, 1.9, 2.4, 2.9, 3.4, 3.9], "epsilon_2": [0.001, 0.739, 5.69, 11.073, 15.122, 16.187, 15.234, 13.465]}, "notes_on_the_results": {"remarks": ["Cell 2 gave no response to a field. The electrons didn't reach self-consistency.", "Cell 4 gave no response to a field. The electrons didn't reach self-consistency.", "HSE06's highest filled and lowest empty levels at Γ, which may be a defect's, lie 0.92, 0.84, 1.04, 0.91 eV apart in the cells. It puts the six levels on each side of the gap 0.32 eV further apart, on average, than r²SCAN does.", "The cells' own indices are 4.015, 3.791, 4.052, 4.064, and those cells' mean density is 5.337 g/cm³."]}, "run_times": ["melt and quench on a learned NEP in LAMMPS, and an anneal on PET-MAD-S 1.6, 6 runs (100 atoms): 1,140 to 1,193 s each on 4 vCPUs (AMD EPYC).", "r²SCAN+rVV10 relaxation in VASP, 6 runs (100 atoms): 392 to 7,864 s each on 16 vCPUs (AMD EPYC, Intel Xeon).", "r²SCAN response to a field in VASP, 2 runs (100 atoms): 3,398 to 4,295 s each on 16 vCPUs (AMD EPYC, Intel Xeon).", "r²SCAN+rVV10 force constants in VASP, 2 runs (100 atoms): 612 to 629 s each on 16 vCPUs (AMD EPYC).", "r²SCAN+rVV10 elastic constants in VASP, 6 runs (100 atoms): 1,032 to 2,612 s each on 16 vCPUs (AMD EPYC).", "HSE06 levels in VASP, 4 runs (100 atoms): 156 to 220 s each on 16 vCPUs (AMD EPYC, Intel Xeon).", "r²SCAN optical spectrum in VASP, 4 runs (100 atoms): 318 to 573 s each on 16 vCPUs (AMD EPYC, Intel Xeon).", "r²SCAN response to a field in VASP, with no result, 2 runs: 8,304 to 9,711 s each on 16 vCPUs (AMD EPYC)."]}